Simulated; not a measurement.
{"material": "amorphous SiO₂/largely crystalline HfO₂ with an oxide layer of 75% Mg and 25% Ge", "family": "dipole layers between amorphous silica and largely crystalline hafnia", "design": {"dopant": "Ge", "codopant": "Mg", "share": 75}, "added_cations_1e14_per_cm2": {"Ge": 1.81, "Mg": 5.44}, "method": "Learned potentials made this structure. NEP89 quenched the two films, and PET-MAD relaxed them, and then, with every mass set to 25 u, melted the middle of the stack at 5000 K, held it at 3200 K for 4.5 ps, cooled it to 1400 K in 9 ps and then to 100 K, and relaxed it. r²SCAN at 500 eV (PAW, Γ point, dipole correction) then relaxed it for up to 12 steps, towards 0.12 eV/Å. Atoms tagged 0 stayed where the potentials put them, and those tagged 2 moved as one body. The undoped stacks' and crystalline oxides' values were calculated beforehand in the DFT code, with the same PAW files. A threshold shift is the vacuum step of a blank, which is the same stack with a layer of HfO₂, less this stack's.", "check_against_measurements": "This method missed its check: for six elements, differences between mean shifts were 0.32 V off, where 0.25 was allowed and predicting no change gives 0.44. That supports a large change's direction, and not its size. The other quantities are unchecked. No measured shift was compared for Ge.", "limits": "There is no silicon channel, gate metal or fixed charge, and the layer was put at the interface by hand. The potentials have no explicit long-range electrostatics. PET-MAD's energies favour large dipoles more than r²SCAN's do, so it probably exaggerates differences between layers. The slab's free faces can set its gap. The melt's height is fixed by an assumed volume for each oxide, which the added thickness mostly repeats.", "note": "This is one small glass. Its step scatters from glass to glass by 0.6 to 1.2 V, depending on the layer, so only the mean of many is a prediction. A state's shares are as the DFT code divides it among the atoms, and another division would give other shares.", "zero_of_the_shifts": "The blank only adds HfO₂ to HfO₂, which should shift nothing, yet its vacuum step lies 0.26 ± 0.05 V from that of the stack with no layer, for an unknown cause. So the zero of these shifts is unsure by about that much, and those from the blank were mostly more negative than the measured ones.", "threshold_shift_of_all_cells_V": {"mean": -0.305, "standard_error": 0.086, "cells": 127, "mean_from_the_stack_with_no_layer": -0.042}, "r2SCAN": {"vacuum_step_hafnia_less_silica_eV": -1.888, "slab_gap_eV": 3.771, "highest_filled_state_shares": {"O": 0.94, "Si": 0.04, "Hf": 0.0, "Mg": 0.01, "Ge": 0.0}, "lowest_empty_state_shares": {"O": 0.4, "Si": 0.0, "Hf": 0.6, "Mg": 0.01, "Ge": 0.0}, "threshold_shift_V": 0.592, "largest_force_left_eV_per_angstrom": 0.115, "dopants": {"Ge": {"effective_coordination_number": 3.93, "oxygen_bond_angstrom": 1.751, "share_of_its_oxygens_on_Si": 0.5, "share_of_its_oxygens_on_Hf": 0.38}, "Mg": {"effective_coordination_number": 4.32, "oxygen_bond_angstrom": 2.031, "share_of_its_oxygens_on_Si": 0.38, "share_of_its_oxygens_on_Hf": 0.67}}, "Si_O_Si_bridges": 42, "oxygens_on_one_Si": 12, "O_O_bonds": 0}, "structure_from_the_learned_potentials": {"cell_angstrom": [10.5, 10.5, 28.0], "elements": "O O Si O O O O Si O O O Si O O O Si O Si Si O O O O O O O Si O Si Si O O O Si O O Si O Si O Si O O O O Si O O Si O Si O O O O Si O O Si O O Si Si O O Si Si O Si Si O O O O Hf O O O O O O O O O Hf Hf O Hf Hf O O Hf O Hf O O O Hf O Hf Hf O O O O O O Hf Hf O O O Hf Hf O O Hf O Hf O O Hf O O O Hf O O O O Hf Hf O Hf O O O Hf O O O O Hf Hf Mg Mg Mg O Mg O O O O O O O O Ge Mg O Ge Mg", "tags": "100010011000011001001011001001101010111110011001111100111000010011110011221211122212221211122112112121212221221112121211222212211112221121112121111111111111111111", "positions_angstrom": [[6.3, 9.084, 9.879], [10.329, 9.98, 5.437], [3.38, 1.358, 6.14], [6.757, 5.049, 8.334], [2.337, 7.203, 10.548], [6.169, 8.656, 5.636], [4.841, 9.188, 7.819], [2.171, 8.843, 10.752], [7.516, 2.899, 12.843], [3.032, 5.545, 5.211], [8.821, 7.913, 5.513], [7.364, 7.682, 6.18], [7.902, 3.769, 6.365], [8.043, 7.24, 10.344], [2.971, 2.319, 10.25], [0.332, 0.782, 6.255], [10.494, 8.426, 7.545], [4.137, 2.106, 9.134], [10.331, 9.633, 8.634], [9.469, 2.91, 8.361], [9.094, 4.888, 10.252], [4.723, 3.605, 8.961], [4.678, 6.086, 9.779], [5.176, 0.906, 9.507], [10.488, 4.592, 6.657], [1.016, 7.548, 5.246], [10.056, 3.755, 9.622], [3.54, 8.05, 5.874], [9.413, 3.357, 6.8], [3.636, 6.341, 11.06], [1.777, 2.81, 12.563], [0.295, 0.471, 7.858], [10.368, 2.667, 10.763], [10.304, 8.426, 5.915], [2.119, 9.257, 12.315], [1.853, 0.997, 5.819], [10.354, 7.0, 13.63], [6.951, 8.071, 15.626], [3.103, 3.162, 11.623], [7.795, 5.455, 12.447], [0.132, 2.738, 12.346], [9.912, 2.078, 5.933], [6.963, 6.157, 5.876], [6.159, 4.254, 10.931], [0.88, 4.564, 9.129], [3.625, 4.202, 5.978], [1.872, 6.428, 7.377], [0.698, 3.133, 15.556], [7.65, 8.42, 9.288], [3.569, 9.454, 10.108], [5.618, 4.813, 9.491], [0.886, 9.353, 9.857], [3.558, 1.579, 7.747], [3.666, 2.724, 5.288], [4.335, 2.551, 12.467], [4.937, 9.782, 9.334], [9.956, 1.469, 13.101], [4.324, 0.111, 5.673], [2.386, 6.914, 5.893], [5.187, 4.408, 6.345], [7.48, 7.823, 7.779], [2.363, 6.844, 15.245], [4.714, 9.126, 6.217], [2.556, 3.998, 7.201], [10.219, 4.097, 13.092], [8.745, 6.11, 11.245], [6.666, 4.232, 12.441], [3.148, 4.779, 11.49], [6.7, 4.818, 6.722], [1.29, 4.928, 7.613], [5.844, 4.656, 13.788], [8.817, 9.566, 9.217], [6.46, 5.821, 22.724], [1.21, 8.575, 20.964], [2.347, 2.363, 16.549], [1.202, 5.847, 20.772], [6.608, 7.002, 18.797], [0.265, 9.322, 16.422], [7.833, 0.205, 14.336], [4.714, 8.576, 20.952], [4.713, 0.601, 20.767], [6.46, 0.57, 22.72], [9.318, 6.348, 14.73], [2.958, 5.822, 22.718], [9.963, 9.694, 21.261], [8.208, 1.858, 22.357], [3.06, 4.935, 19.116], [8.209, 7.106, 22.354], [1.193, 9.448, 18.158], [4.197, 2.301, 17.633], [1.222, 3.484, 17.939], [4.71, 1.859, 22.35], [4.709, 3.325, 20.961], [4.699, 0.526, 18.534], [6.358, 4.464, 19.059], [9.96, 8.259, 22.789], [2.544, 8.41, 15.051], [8.226, 0.354, 18.646], [6.458, 8.262, 22.776], [4.825, 5.824, 18.606], [4.71, 7.111, 22.345], [8.079, 9.621, 17.157], [6.458, 3.012, 22.785], [9.518, 1.886, 18.233], [1.206, 3.322, 20.961], [9.957, 5.817, 22.724], [8.216, 8.571, 20.964], [9.062, 8.237, 15.931], [9.955, 4.441, 21.254], [9.957, 3.01, 22.781], [4.441, 7.399, 17.551], [9.947, 4.775, 19.021], [8.138, 5.723, 18.611], [2.956, 4.443, 21.254], [10.011, 9.876, 19.179], [2.963, 8.261, 22.775], [4.272, 1.477, 14.139], [9.963, 0.569, 22.733], [9.82, 3.357, 17.002], [3.309, 3.604, 14.915], [2.957, 3.011, 22.781], [2.963, 9.694, 21.25], [8.216, 0.596, 20.776], [4.711, 5.846, 20.768], [5.167, 10.114, 16.816], [1.208, 1.858, 22.353], [2.964, 0.57, 22.718], [4.831, 10.161, 13.772], [2.536, 0.984, 15.017], [6.374, 9.782, 19.147], [6.227, 3.076, 17.064], [6.46, 4.443, 21.255], [8.206, 3.318, 20.961], [1.207, 7.108, 22.353], [7.997, 4.32, 17.133], [9.152, 6.964, 17.452], [8.207, 5.846, 20.772], [1.319, 5.667, 18.465], [5.702, 2.204, 15.353], [1.489, 7.564, 18.54], [1.205, 0.6, 20.772], [3.105, 9.893, 19.11], [6.466, 9.694, 21.25], [6.142, 8.443, 17.434], [3.736, 8.574, 13.291], [6.285, 9.856, 14.985], [1.452, 4.246, 14.132], [6.664, 1.655, 18.336], [8.678, 4.619, 14.157], [9.98, 6.748, 12.075], [4.36, 7.105, 12.227], [10.228, 8.535, 14.092], [5.165, 4.814, 16.667], [1.342, 6.306, 13.974], [8.566, 2.88, 15.286], [1.8, 5.939, 16.466], [1.651, 0.939, 17.699], [4.581, 4.816, 14.984], [0.866, 1.939, 19.208], [3.845, 6.342, 14.782], [8.399, 1.73, 13.942], [1.257, 9.782, 14.539]]}, "structure_after_r2SCAN": {"cell_angstrom": [10.5, 10.5, 28.0], "elements": "O O Si O O O O Si O O O Si O O O Si O Si Si O O O O O O O Si O Si Si O O O Si O O Si O Si O Si O O O O Si O O Si O Si O O O O Si O O Si O O Si Si O O Si Si O Si Si O O O O Hf O O O O O O O O O Hf Hf O Hf Hf O O Hf O Hf O O O Hf O Hf Hf O O O O O O Hf Hf O O O Hf Hf O O Hf O Hf O O Hf O O O Hf O O O O Hf Hf O Hf O O O Hf O O O O Hf Hf Mg Mg Mg O Mg O O O O O O O O Ge Mg O Ge Mg", "tags": "100010011000011001001011001001101010111110011001111100111000010011110011221211122212221211122112112121212221221112121211222212211112221121112121111111111111111111", "positions_angstrom": [[6.311, 9.128, 9.868], [10.329, 9.98, 5.437], [3.38, 1.358, 6.14], [6.757, 5.049, 8.334], [2.357, 7.284, 10.486], [6.169, 8.656, 5.636], [4.841, 9.188, 7.819], [2.202, 8.915, 10.69], [7.624, 2.805, 12.63], [3.032, 5.545, 5.211], [8.821, 7.913, 5.513], [7.364, 7.682, 6.18], [7.902, 3.769, 6.365], [8.027, 7.282, 10.337], [2.902, 2.348, 10.175], [0.332, 0.782, 6.255], [10.494, 8.426, 7.545], [4.126, 2.118, 9.122], [10.331, 9.633, 8.634], [9.469, 2.91, 8.361], [9.07, 4.938, 10.119], [4.723, 3.605, 8.961], [4.661, 6.116, 9.637], [5.196, 0.948, 9.499], [10.488, 4.592, 6.657], [1.016, 7.548, 5.246], [10.056, 3.78, 9.596], [3.54, 8.05, 5.874], [9.413, 3.357, 6.8], [3.664, 6.404, 10.928], [1.827, 2.969, 12.502], [0.295, 0.471, 7.858], [10.348, 2.765, 10.802], [10.304, 8.426, 5.915], [2.232, 9.357, 12.248], [1.853, 0.997, 5.819], [10.536, 7.135, 13.374], [7.118, 8.205, 15.353], [3.103, 3.267, 11.492], [7.953, 5.462, 12.39], [0.179, 2.874, 12.37], [9.912, 2.078, 5.933], [6.963, 6.157, 5.876], [6.214, 4.358, 10.894], [0.898, 4.567, 9.128], [3.625, 4.202, 5.978], [1.872, 6.428, 7.377], [0.847, 3.188, 15.386], [7.648, 8.448, 9.272], [3.58, 9.535, 10.053], [5.614, 4.833, 9.457], [0.88, 9.397, 9.862], [3.558, 1.579, 7.747], [3.666, 2.724, 5.288], [4.406, 2.677, 12.238], [4.965, 9.829, 9.305], [10.115, 1.567, 13.136], [4.324, 0.111, 5.673], [2.386, 6.914, 5.893], [5.187, 4.408, 6.345], [7.48, 7.823, 7.779], [2.543, 6.938, 15.005], [4.714, 9.126, 6.217], [2.556, 3.998, 7.201], [10.242, 4.205, 13.156], [8.813, 6.146, 11.147], [6.862, 4.216, 12.335], [3.143, 4.872, 11.36], [6.7, 4.818, 6.722], [1.29, 4.928, 7.613], [6.125, 4.604, 13.755], [8.816, 9.586, 9.198], [6.806, 5.954, 22.427], [1.556, 8.708, 20.666], [2.597, 2.429, 16.295], [1.547, 5.98, 20.475], [6.871, 7.15, 18.601], [0.46, 9.525, 16.092], [8.077, 0.091, 14.097], [5.059, 8.71, 20.654], [5.058, 0.734, 20.469], [6.806, 0.704, 22.422], [9.522, 6.576, 14.528], [3.303, 5.955, 22.42], [10.308, 9.828, 20.964], [8.554, 1.99, 22.059], [3.414, 5.037, 18.839], [8.554, 7.239, 22.056], [1.448, 9.549, 17.795], [4.414, 2.348, 17.316], [1.552, 3.588, 17.726], [5.056, 1.992, 22.053], [5.054, 3.458, 20.664], [4.984, 0.662, 18.242], [6.805, 4.607, 18.754], [10.305, 8.392, 22.491], [2.722, 8.505, 14.885], [8.52, 0.495, 18.345], [6.803, 8.395, 22.478], [5.202, 5.865, 18.313], [5.055, 7.244, 22.048], [8.276, 9.884, 16.796], [6.803, 3.145, 22.488], [9.812, 2.058, 18.097], [1.551, 3.455, 20.663], [10.302, 5.95, 22.427], [8.561, 8.704, 20.666], [9.22, 8.529, 15.534], [10.301, 4.574, 20.956], [10.302, 3.143, 22.484], [4.775, 7.393, 17.218], [10.255, 4.975, 18.671], [8.454, 5.968, 18.286], [3.302, 4.576, 20.956], [10.302, 9.966, 18.871], [3.309, 8.394, 22.477], [4.421, 1.507, 13.83], [10.309, 0.702, 22.435], [10.123, 3.518, 16.874], [3.487, 3.702, 14.71], [3.303, 3.144, 22.483], [3.308, 9.827, 20.952], [8.561, 0.729, 20.478], [5.056, 5.979, 20.471], [5.356, 10.156, 16.579], [1.554, 1.991, 22.055], [3.31, 0.703, 22.42], [5.005, 10.216, 13.46], [2.726, 1.058, 14.752], [6.706, 9.938, 18.865], [6.691, 3.107, 16.536], [6.805, 4.576, 20.958], [8.552, 3.451, 20.664], [1.552, 7.241, 22.055], [8.4, 4.67, 16.648], [9.277, 7.331, 17.157], [8.553, 5.979, 20.474], [1.679, 5.772, 18.21], [5.912, 2.055, 15.026], [1.834, 7.666, 18.151], [1.551, 0.732, 20.474], [3.403, 10.022, 18.828], [6.812, 9.827, 20.953], [6.416, 8.542, 17.183], [3.915, 8.635, 13.109], [6.404, 9.998, 14.767], [1.575, 4.41, 14.036], [6.973, 1.805, 17.935], [8.731, 4.848, 14.317], [10.123, 6.773, 11.854], [4.454, 7.144, 12.064], [10.417, 8.695, 13.731], [5.49, 4.798, 16.408], [1.529, 6.453, 13.716], [8.499, 2.788, 15.251], [1.972, 5.932, 16.153], [1.894, 1.015, 17.431], [4.758, 4.901, 14.804], [1.195, 2.018, 18.947], [4.036, 6.424, 14.573], [8.477, 1.703, 13.806], [1.465, 9.899, 14.196]]}, "run_times": ["melt and quench of 2 cells with the learned potential PET-MAD, 64 runs (162 atoms): 1,965 to 5,062 s each on 4 vCPUs (AMD EPYC, Intel Xeon).", "r²SCAN relaxation, 128 runs (162 atoms): 95 to 1,274 s each on 16 vCPUs (AMD EPYC, Intel Xeon).", "HSE06 single point, 3 runs (162 atoms): 422 to 584 s each on 16 vCPUs (AMD EPYC)."]}